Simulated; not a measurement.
{"formula": "Zr6SnBi", "space_group": "Pm-3", "property": "plasma frequency and Fermi velocity", "method": {"name": "r²SCAN", "program": "The DFT code and BoltzTraP2 26.3.1", "known_error": "In our tests on 28 metals, its plasma frequencies missed the measured ones by 13% in the median and were mostly too high, most of all in the magnets Fe and FeSn, at 1.7 and 2.6 times the measured."}, "notes": ["BoltzTraP2 interpolated the bands from 69 irreducible k-points. The sums over the Fermi surface are at 300 K, without spin–orbit coupling. The plasma frequency is Drude's, unscreened. All electrons are taken to have one mean free path λ, which isn't calculated. Correlations that make electrons heavier are left out.", "These are the figures of the magnetic order that is given, and can change much with that order."], "caution": "The crystal's structure or ground state is in some doubt; see the notes after the results.", "values": {"plasma_frequency_eV": 3.53, "rms_fermi_velocity_1e5_m_per_s": 2.9, "resistivity_times_mean_free_path_1e-16_ohm_m2": 12.3, "spin_polarisation_of_current_percent": 0}, "structure": {"cell": {"a": 5.664}, "sites": [["Zr", "6f", 0.2469, 0, 0.5], ["Sn", "1a", 0, 0, 0], ["Bi", "1b", 0.5, 0.5, 0.5]], "relaxed_in": "r²SCAN", "starting_structure": "a calculated one from the Alexandria database"}, "ground_state": {"method": "r²SCAN", "program": "dft", "energy_above_hull_meV_per_atom": 41, "magnetic_order": "ferromagnetic", "kind_of_order_is_decided_in_this_method": false}, "notes_on_the_results": {"notes": ["The mean plasma frequency is 2.49 eV for the majority spin and 2.49 eV for the minority spin, which add in squares. In these sums the two spins have 0.61 and 0.67 states per eV and atom, with root-mean-square velocities of 2.97 and 2.83 × 10⁵ m/s. With one relaxation time, the current's spin polarisation is 0%.", "The remaining notes are on the crystal's structure and ground state.", "The magnetic order is undecided, since the lowest states are too close to rank with confidence. DFT often gives a metal weak moments that the real one lacks, so this one's may not be real."]}, "run_times": {"this_property": ["r²SCAN single point with band energies (8 atoms, 432 k-points, bands at 35 k-points, spin-polarised): 84 s on 4 vCPUs (Intel Xeon).", "r²SCAN single point with band energies, 2 runs (8 atoms, 432 k-points, spin-polarised): 15 s (bands at 69 k-points) and 36 s (bands at 320 k-points) on 16 vCPUs.", "BoltzTraP2, band interpolation and Boltzmann transport, 2 runs (8 atoms, 14 bands): 4 s (35 irreducible k-points) and 4 s (69 irreducible k-points) on 4 vCPUs (AMD EPYC).", "Together these used 20 vCPU-minutes."]}}